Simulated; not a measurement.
{"formula": "V2Br3Cl3", "space_group": "P1", "property": "refractive index and optical absorption", "method": {"name": "r²SCAN+U+rVV10 by independent particles, moved to HSE06's gap, without excitons, local fields, phonons or spin–orbit coupling", "program": "dft", "known_error": "We have no test on magnets, and in our tests on 54 other crystals with direct gaps over 1.2 eV, it missed the refractive index measured below the gap by 3% on average."}, "notes": ["In a magnet one shift for all transitions is crude, and those within an ion's own shell, which colour many such crystals, are missing. Local fields would lower the index and the absorption most for light polarised perpendicular to its chains.", "The onsets share the error of HSE06's gap. In our tests on 44 magnetic insulators of 3d metals, HSE06 missed the measured gap, mostly an edge of absorption, by 0.7 eV on average, and was usually too wide.", "The remaining notes are on the crystal's structure and ground state.", "In our tests on five chlorides and bromides, the gap in r²SCAN with a U was up to 1.5 eV too narrow.", "r²SCAN+U+rVV10 can choose the wrong magnetic order, or give one to a crystal that really has none.", "With a U, an order of the d orbitals can distort a crystal far more than it really does."], "caution": "The crystal's structure or ground state is in some doubt; see the notes after the results.", "values": {"refractive_index_at_long_wavelengths": 2.01, "electronic_permittivity": 4.05, "refractive_index_at_589_nm": 2.1, "refractive_index_at_589_nm_by_polarisation": {"at 30° from b": 2.01, "at 60° from b": 2.05, "at 30° from a": 2.25}, "birefringence_at_long_wavelengths": 0.194, "birefringence_at_589_nm": 0.242, "abbe_number": 12, "onset_of_direct_absorption_at_1_per_μm_eV": 2.81, "onset_above_band_gap_eV": 0.03, "onset_of_direct_absorption_at_10_per_μm_eV": 3.32, "direct_absorption_at_589_nm_per_μm": 0, "efficiency_of_an_ideal_solar_cell_0.5_μm_thick_by_direct_absorption_percent": 6.6}, "structure": {"cell": {"a": 6.045, "b": 6.238, "c": 6.357, "alpha": 118.8, "beta": 90.72, "gamma": 90.28}, "sites": [["V", "1a", 0, 0, 0], ["V", "1a", 0.4966, 0.0002, 0.0004], ["Br", "1a", 0.2444, 0.3235, 0.3154], ["Br", "1a", 0.7431, 0.9863, 0.3118], ["Br", "1a", 0.7522, 0.6783, 0.6873], ["Cl", "1a", 0.2468, 0.7055, 0.0035], ["Cl", "1a", 0.254, 0.0124, 0.7125], ["Cl", "1a", 0.7492, 0.2916, 0.9947]], "relaxed_in": "r²SCAN+U+rVV10 (U = 1 eV on V)", "starting_structure": "a calculated one from the Open Quantum Materials Database"}, "ground_state": {"method": "r²SCAN+U+rVV10", "program": "dft", "energy_above_hull_meV_per_atom": 37, "magnetic_order": "antiferromagnetic"}, "notes_on_the_results": {"notes": ["Every transition is moved up by 1.29 eV, which makes the least direct gap 2.79 eV, as in HSE06. That is also its band gap.", "The transition across r²SCAN+U+rVV10's least direct gap is forbidden or nearly so: its Kane energy 2|p|²/m is under 0.01 eV. The first transition at that point whose mean Kane energy is 1 eV or more lies 2.23 eV higher.", "Some polarisation reaches 1 per μm at 2.80 eV, and at 2.89 eV all of them do, a spread of 0.09 eV. The first polarisation lies at 53° from b and the last at 43° from a, 84° apart.", "Up to 10 eV, the mean ε₂, smoothed by 0.1 eV, has peaks of 1.4 at 4.1 eV, 5.0 at 5.4 eV, 4.5 at 6.5 eV and 1.8 at 9.0 eV.", "Sunlight (AM1.5G) offers 3.2 mA/cm² above the band gap of 2.79 eV, of which a film 500 nm thick on a mirror, with no reflection at its front, absorbs 2.9. With only the radiative loss of a perfect absorber with that gap, a film's efficiency would be 6.6%.", "The remaining notes are on the crystal's structure and ground state.", "The crystal's relaxation began in space group Pm with 8 atoms in the primitive cell, and didn't keep that symmetry."]}, "run_times": {"this_property": ["HSE06 single point with band energies (16 atoms, 18 k-points, bands at 6 k-points, spin-polarised): 90 s on 16 vCPUs (Intel Xeon).", "r²SCAN+U+rVV10 single point with independent-particle optics (16 atoms, 108 k-points, 164 bands, k·p interpolation between the k-points, spin-polarised): 3.7 min on 16 vCPUs (Intel Xeon).", "r²SCAN+U+rVV10 single point with independent-particle optics (16 atoms, 108 k-points, 1 k-point for the optics, 45 empty bands, spin-polarised): 2.4 min on 16 vCPUs (Intel Xeon).", "Together these used 2.0 vCPU-hours."]}}